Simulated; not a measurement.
{"formula": "Mg4RhPtGe2", "space_group": "P-6m2", "property": "orbital make-up of the electronic states", "method": {"name": "r²SCAN, with Löwdin's projections of the states", "program": "our DFT code", "known_error": "In our tests on 61 crystals, our DFT code and VASP agreed within 0.05 eV on a centre and 1 point on a share nine times in ten, but another choice of orbitals often changes a share by 10 to 60% of itself, and typically moves a centre by 0.1 eV, or by 0.3 for an early metal's d and 0.7 for a metal's p."}, "notes": ["Our DFT code projects the states on free atoms' orbitals, made orthogonal by Löwdin's method, and our own script averages over energy, so counts and shares are approximate.", "A shell's centre is the mean energy of the middle 80% of its filled states, over all its element's atoms, and its marks are the means around their 10% and 90% points. Its count includes its share of the bonds, so a formally empty shell has one too.", "Energies are from the Fermi level, and states are counted down to −12 eV, or −17 for Ge 4s and Ge 4p. A shell may have gaps between its marks, so its centre is a mean and needn't be a level. Weight in a distant band can pull a mark far out, and the centre too.", "Densities of states are of both spins, and are converged to about 5%, except beside narrow peaks and in dips. Those at the Fermi level are averaged over about 0.1 eV, so beside a steep edge they take in its tail.", "The rest of the states lies in shells that aren't named, such as most elements' outer s, or in no orbital, as between the atoms. Most metals' empty p shells aren't projected on, so their neighbours' counts and shares take in part of that weight.", "These states are calculated without spin–orbit coupling, which would split Pt 5d."], "structure": {"cell": {"a": 4.321, "c": 8.624}, "sites": [["Mg", "2g", 0, 0, 0.3303], ["Mg", "2h", "1/3", "2/3", 0.1629], ["Rh", "1a", 0, 0, 0], ["Pt", "1d", "1/3", "2/3", 0.5], ["Ge", "1e", "2/3", "1/3", 0], ["Ge", "1f", "2/3", "1/3", 0.5]], "relaxed_in": "r²SCAN", "starting_structure": "a calculated one from the Open Quantum Materials Database"}, "values": {"filled_shells": {"Rh 4d": {"electrons_per_atom": 8.7, "centre_eV": -2.82, "lower_mark_eV": -4.5, "upper_mark_eV": -1.4}, "Pt 5d": {"electrons_per_atom": 9.2, "centre_eV": -4.34, "lower_mark_eV": -5.8, "upper_mark_eV": -2.5}, "Ge 4s": {"electrons_per_atom": 1.6, "centre_eV": -9.32, "lower_mark_eV": -10.8, "upper_mark_eV": -3.6}, "Ge 4p": {"electrons_per_atom": 3.6, "centre_eV": -3.62, "lower_mark_eV": -6.2, "upper_mark_eV": -0.9}}, "states_at_the_fermi_level_per_eV_per_atom": 0.17, "mean_states_per_eV_per_atom_in_ranges_from_the_fermi_level": {"−1.5 to 0 eV": 0.36, "−0.3 to 0 eV": 0.16, "0 to 0.3 eV": 0.17, "0 to 1.5 eV": 0.25}, "shares_at_the_fermi_level_percent": {"Ge 4p": 41, "Rh 4d": 19, "Pt 5d": 9, "Ge 4s": 6, "the rest": 25}, "states_at_the_fermi_level_per_eV_per_atom_of_its_element": {"Rh 4d": 0.25, "Pt 5d": 0.12, "Ge 4s": 0.038, "Ge 4p": 0.27}}, "ground_state": {"method": "r²SCAN", "program": "our DFT code", "energy_above_hull_meV_per_atom": 12, "magnetic_order": "none"}, "notes_on_the_results": {"notes": ["Within 1.5 eV of the Fermi level the density of states, per eV and atom and averaged over about 0.1 eV, is highest (0.57) at −1.10 eV. Within 1.5 eV of the Fermi level it is lowest (0.16) at −0.25 eV."]}, "run_times": {"this_property": ["Our DFT code, r²SCAN single point with density of states (8 atoms, 400 k-points, 2,592-point k-mesh for the density of states): 39 s on 4 vCPUs (AMD EPYC)."]}}